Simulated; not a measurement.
{"formula": "CdInSbTe", "space_group": "R3m", "property": "point defect", "of": {"defect": "C on Sb's site"}, "method": {"name": "DD-RSH-CAM supercell at one k-point, with the atoms held where r²SCAN+rVV10 left them after a search in PBEsol, and corrected for its size", "program": "VASP 6.6.1, with our DFT code for the band gap and the permittivities, and pydefect 0.10.1 for the correction", "known_error": "Four deep acceptors' levels were 0.4 to 1.2 eV deeper than measured."}, "notes": ["Only the nearest neighbours are listed, so longer bonds may be left out.", "A shallow level's depth isn't the hybrid's own, since the model takes its mass and permittivity from the study in r²SCAN.", "The remaining notes are on the crystal's structure and ground state.", "The ground state's two gaps alone don't show whether spin–orbit coupling has inverted the bands.", "Without spin–orbit coupling, a narrow gap in r²SCAN+rVV10 of a compound of Sb, Te, Hg or Tl can be too wide as well as too narrow.", "With spin–orbit coupling a gap in r²SCAN+rVV10 is usually too narrow, unless the bands are inverted, so it needn't be nearer the real one than the gap without."], "caution": "Some of these results are doubtful; see the notes after them.", "structure": {"cell": {"a": 4.605, "c": 22.666}, "sites": [["Cd", "3a", 0, 0, 0], ["In", "3a", 0, 0, 0.4961], ["Sb", "3a", 0, 0, 0.123], ["Te", "3a", 0, 0, 0.6217]], "relaxed_in": "r²SCAN+rVV10", "starting_structure": "a calculated one, made by putting other elements into a structure from the Materials Project or the Crystallography Open Database and relaxing it with the learned potential PET-OMat"}, "values": {"host_band_gap_eV": 0.98, "stable_charges": [0, -1], "transition_levels": [{"charges": "0/-1", "above_valence_band_eV": 0.03, "below_conduction_band_eV": 0.95, "kind": "shallow acceptor"}]}, "ground_state": {"method": "r²SCAN+rVV10", "program": "our DFT code", "energy_above_hull_meV_per_atom": 17, "magnetic_order": "none"}, "notes_on_the_results": {"notes": ["Charges from +1 to −1 were calculated, in a supercell of 48 atoms whose images lie 12.2 Å apart. There, at one mean-value k-point, away from Γ, VASP relaxed eight defect structures with PBEsol, and then, with r²SCAN+rVV10, the best at each charge that the defect held. A relaxation stops, often at its first step in the second functional, once it is predicted to gain under 4 meV more in the first or 8 meV in the second, and that gain is counted. One that runs out of steps may have up to 50 meV left. The size correction (after Kumagai and Oba) uses a static permittivity of 13.3 to 13.8 by axis. Across a direct gap of only 0.54 eV that permittivity may be too large, and so the correction too small.", "VASP then ran DD-RSH-CAM on two of the defect's structures and on the perfect cell, with the atoms held. Those are the states that were stable in r²SCAN or might become so, and the hybrid hasn't tested any other charge. The valence-band top is the perfect cell's highest level, moved by r²SCAN's step from its k-point to the true top, and the gap of 1.0 eV is DD-RSH-CAM's by our DFT code. These values leave out spin–orbit coupling, which narrows the ground state's gap by 0.23 eV. DD-RSH-CAM's share of exact exchange falls from 100% at short range to 9% at long range, which is the inverse of the crystal's electronic permittivity, and is half way between at 0.4 Å.", "As the Fermi level rises through the gap, the defect's charge goes from 0 to −1. (0/−1) is shallow: no deeper state of its hole was found, and a hydrogen-like model with a calculated band mass of 0.44 free-electron masses binds it by roughly 0.032 eV. No positive state was found to be stable in the gap.", "Counting from the valence-band top, the study from r²SCAN+rVV10's energies, in HSE06's gap of 0.8 eV, has (0/−1) shallow, about 0.032 eV from the valence-band top by a hydrogen-like model.", "At a charge of −1, it has 3 In at 2.25 Å and 1 Cd at 2.25 Å, where Sb had 1 Cd at 2.79 Å and 3 In at 2.81 Å.", "In DD-RSH-CAM some of the charge is in a band at a charge of 0, so that state is left out.", "These further numbers aren't settled. A state at a charge of 0 isn't counted, since some of the charge is in a band. If it is counted, then by DD-RSH-CAM's own states, at 0 and −1, (0/−1) lies 0.10 eV above the valence-band top. The energy of so spread a hole depends on the cell. At its one k-point, the perfect crystal's highest filled level lies 0.18 eV below the valence-band top, and the hole gains up to 0.14 eV by exchange with itself."]}, "run_times": {"this_property": ["Our DFT code, r²SCAN DFPT permittivity and Born charges with their ground state (4 atoms, 256 k-points, further k-points of its own for the field's response): 3.6 min on 4 vCPUs (Intel Xeon Platinum 8259CL).", "Our DFT code, RPA@r²SCAN dielectric matrix at one q-point with its ground state (4 atoms, 4 k-points, 1,245 empty bands, 150 eV screening cutoff): 9 s on 16 vCPUs (AMD EPYC).", "Our DFT code, DD-RSH-CAM single point (4 atoms, 108 k-points): 19 s on 16 vCPUs (AMD EPYC).", "Our DFT code, r²SCAN single point, 2 runs (4 atoms): 4 s (64 k-points) and 8 s (256 k-points) on 4 vCPUs (Intel Xeon 6975P-C).", "Our DFT code, r²SCAN single point with band energies, 3 runs (4 atoms, 196 k-points): from 5 s (bands at 3 k-points) to 24 s (bands at 98 k-points) on 4 vCPUs, summing to 34 s.", "Our DFT code, HSE06 single point (4 atoms, 108 k-points): 27 s on 16 vCPUs (AMD EPYC).", "Our DFT code, r²SCAN DFPT Γ-point phonons, permittivity and Born charges with their ground state (4 atoms, 256 k-points, further k-points of its own for the field's response): 2.1 min on 4 vCPUs (Intel Xeon 6975P-C).", "pydefect, finite-size charge corrections, 8 runs: 2 to 3 s each on 4 vCPUs (AMD EPYC), summing to 17 s.", "Its runs, timed or not, include those on the perfect crystal, and the semilocal search for the defect's structures."]}}